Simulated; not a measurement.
{"formula": "MnPtHfO6", "space_group": "P4_2nm", "property": "relaxed structure and formation energy", "method": {"name": "r²SCAN+U (U = 1.7 eV on Mn)", "program": "our DFT code", "known_error": "On oxides and halides with a U in our tests, it missed measured formation enthalpies by 0.03 eV per atom and volumes by 1% on average. Its competing phases and elements may have used one too. Put on one zero, their energies agreed within 0.13 meV per atom in nine of ten, but about one magnetic run in fifty ended in another state."}, "notes": ["A learned potential took the relaxation's first steps, and DFT finished it. No distortion of lower symmetry was looked for, except any that an order of spins or orbitals brings, so the crystal may be unstable against one.", "The values with spin–orbit coupling rest on a further run, with no atom moved and the spins started along c. All the others leave it out. In our tests on six compounds, our DFT code and VASP differed by 0.01 eV per atom on average in the coupling's effect on the formation energy.", "The hull is built from a list of measured and predicted phases of these elements, in the same method. Most of those were relaxed by a learned potential and then loosely by DFT, which in a few left the potential's cell as it was.", "The energies of the metals with a U, and of O₂, F₂ and Cl₂, each have a shift that is fitted to measured formation enthalpies.", "A label such as O1 counts that element's sites, in the structure's order.", "Our list of phases has no other structure of this formula, so none was compared.", "Its gap is called direct or indirect in the zone of the magnetic cell, which is twice as large as the crystal's primitive cell and folds its bands.", "In our tests on oxides, the gap in r²SCAN with a U missed measured ones by 0.5 eV on average, and was about as often too wide as too narrow.", "r²SCAN+U can choose the wrong magnetic order, or give one to a crystal that really has none."], "structure": {"cell": {"a": 4.623, "c": 9.202}, "sites": [["Mn", "2a", 0, 0, 0], ["Pt", "2a", 0, 0, 0.3369], ["Hf", "2a", 0, 0, 0.6658], ["O", "4c", 0.1834, 0.1834, 0.1615], ["O", "4c", 0.1935, 0.1935, 0.8425], ["O", "4c", 0.208, 0.208, 0.5011]], "relaxed_in": "r²SCAN+U (U = 1.7 eV on Mn)", "before_relaxation": {"source": "a calculated one from the Alexandria database", "space_group": "P4_2nm", "cell": {"a": 4.678, "c": 9.321}, "sites": [["Mn", "2a", 0, 0, 0], ["Pt", "2a", 0, 0, 0.3368], ["Hf", "2a", 0, 0, 0.6657], ["O", "4c", 0.185, 0.185, 0.1625], ["O", "4c", 0.1934, 0.1934, 0.84], ["O", "4c", 0.2056, 0.2056, 0.5019]]}}, "values": {"formation_energy_eV_per_atom": -2.086, "energy_above_hull_meV_per_atom": 67, "band_gap_eV": 0.9, "gap_is_direct": false, "least_direct_gap_eV": 1.19, "density_g_per_cm3": 8.86, "volume_Å3_per_atom": 10.93, "magnetic_order": "antiferromagnetic", "kind_of_order_is_decided_in_this_method": true, "net_moment_μB_per_formula_unit": 0.0, "formation_energy_with_spin_orbit_eV_per_atom": -2.098, "band_gap_with_spin_orbit_eV": 0.93, "dimensions_of_bonding": 3, "is_polar": true, "nearest_neighbours_Å": {"Mn–O": 1.91, "Pt–O": 2.0, "Hf–O": 2.04}, "neighbours": {"Mn": "6 O (4 at 1.91 and 2 at 1.92 Å) [MnO₆ octahedron, angles 78 to 100°]", "Pt": "6 O (2 at 2.00, 2 at 2.01 and 2 at 2.03 Å) [PtO₆ octahedron, angles 73 to 101°]", "Hf": "6 O (2 at 2.04, 2 at 2.06 and 2 at 2.07 Å) [HfO₆ octahedron, angles 76 to 100°]", "O1": "1 Mn at 1.91 Å, 1 Pt at 2.01 Å and 1 Hf at 2.07 Å", "O2": "1 Mn at 1.92 Å, 1 Pt at 2.00 Å and 1 Hf at 2.06 Å", "O3": "1 Mn at 1.91 Å, 1 Pt at 2.03 Å and 1 Hf at 2.04 Å"}, "shortest_distances_of_other_pairs_Å": {"Pt–Hf": 3.03, "Mn–Hf": 3.08, "Mn–Pt": 3.1}, "lowest_mixture_of_other_formulas": [{"formula": "HfO2", "space_group": "P2_1/c", "share_of_atoms": 0.333, "formation_energy_eV_per_atom": -3.9, "structure_is_from": "the Materials Project"}, {"formula": "MnO2", "space_group": "P4_2/mnm", "share_of_atoms": 0.333, "formation_energy_eV_per_atom": -1.836, "structure_is_from": "the Materials Project"}, {"formula": "PtO2", "space_group": "Pnnm", "share_of_atoms": 0.333, "formation_energy_eV_per_atom": -0.724, "structure_is_from": "the Materials Project"}], "energy_above_that_mixture_meV_per_atom": 67}, "notes_on_the_results": {"notes": ["Through its 6 O, Mn shares edges with 1 Pt and 1 Hf, and corners with 4 Pt and 4 Hf. Through its 6 O, Pt shares edges with 1 Mn and 1 Hf, and corners with 4 Mn and 4 Hf. Through its 6 O, Hf shares edges with 1 Mn and 1 Pt, and corners with 4 Mn and 4 Pt.", "The formation energy is relative to Mn's fitted energy, fcc Pt, hcp Hf and O₂'s fitted energy.", "Occupations of the d shells' natural orbitals, out of 1 for each spin, with U = 1.7 eV on Mn: Mn, majority 0.99 × 3, 0.49, 0.48 and minority 0.31 × 2, 0.15, 0.14, 0.09."]}, "run_times": {"relaxation_and_ground_state": ["The learned potential PET-OMat, first guess at the structure, which DFT may not use (18 atoms): 15 s on 4 vCPUs (AMD EPYC).", "Our DFT code, r²SCAN+U single point, 12 runs (18 atoms): from 16 s (100 k-points, light settings) to 58 s (75 k-points, spin-polarised) on 4 vCPUs (AMD EPYC), summing to 7.5 min.", "Our DFT code, r²SCAN+U single point, 8 runs (spin-polarised): from 20 s (18 atoms, 256 k-points) to 64 s (36 atoms, 96 k-points) on 16 vCPUs (AMD EPYC), summing to 4.5 min.", "Our DFT code, r²SCAN+U search for the lowest filling of the orbitals (18 atoms, 18 k-points, spin-polarised, light settings): 52 s on 4 vCPUs (AMD EPYC).", "Our DFT code, r²SCAN+U relaxation (18 atoms, 100 k-points, spin-polarised, 6 steps): 24 s on 16 vCPUs (AMD EPYC).", "Our DFT code, r²SCAN+U single point with band energies, 4 runs (36 atoms, spin-polarised): from 32 s (32 k-points, bands at 13 k-points) to 2.5 min (96 k-points, bands at 87 k-points) on 16 vCPUs (AMD EPYC), summing to 5.6 min.", "Our DFT code, r²SCAN+U+SOC single point with band energies (36 atoms, 32 k-points, bands at 13 k-points): 10 min on 16 vCPUs (AMD EPYC).", "Together these used 6.2 vCPU-hours."]}}